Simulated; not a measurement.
{"formula": "SnF4", "space_group": "I4/mmm", "property": "relaxed structure and ground state", "method": {"name": "rVV10", "program": "VASP 6.6.1", "in_general": "The crystal is relaxed with density functional theory in VASP, a plane-wave PAW code, using rVV10, a nonlocal van der Waals functional, with spin. DFT starts from a learned potential's guess (PET-MAD or PET-OMat) where that lies near the starting structure, and from the starting structure too where the guess goes far. A few collinear magnetic orders are tried wherever a moment survives, and the relaxation keeps the starting symmetry unless such an order lowers it. All this is at 0 K, for perfectly ordered crystals, without zero-point energy, spin–orbit coupling or a Hubbard U. VASP gives the energies, forces and stresses, and our own optimiser moves the atoms and the cell, with the stress corrected for the finite cutoff."}, "values": {"volume_Å3_per_atom": 13.46, "density_g_per_cm3": 4.8, "formation_energy_eV_per_atom": -2.46, "band_gap_eV": 2.91, "least_direct_gap_eV": 3.08, "magnetic_order": "none"}, "structure": {"cell": {"a": 4.145, "c": 7.835}, "sites": [["Sn", "2a", 0, 0, 0], ["F", "4c", 0, 0.5, 0], ["F", "4e", 0, 0, 0.2451]], "relaxed_in": "rVV10", "starting_structure": "a measured one from the Crystallography Open Database", "before_relaxation": {"space_group": "I4/mmm", "cell": {"a": 4.05, "c": 7.93}, "sites": [["Sn", "2a", 0, 0, 0], ["F", "4c", 0, 0.5, 0], ["F", "4e", 0, 0, 0.237]]}}, "measured": ["Measured at an unlisted temperature: a = 4.050 Å and c = 7.930 Å (Naturwissenschaften 49, 254, 1962; COD 1528582). The relaxed volume is 3.5% larger. In the measured cell, the relaxed fractional coordinates put every atom within 0.07 Å of its measured place."], "notes_on_the_results": {"notes": ["Relaxed SnF₄: space group I4/mmm, 5 atoms in the primitive cell, 13.46 Å³ per atom, 4.80 g/cm³", "Neighbours: Sn has 6 F (2 at 1.92 and 4 at 2.07 Å) [SnF₆ octahedron]. F1 has 2 Sn at 2.07 Å (180° apart). F2 has 1 Sn at 1.92 Å.", "The strongest bonds, judged by their lengths, form layers, and the shortest contact between those is F–F at 2.88 Å.", "Formation energy: −2.460 eV per atom, from grey Sn (space group Fd-3m) and F₂ molecules.", "Magnetism: no moments survive from a start with parallel spins.", "Band gap (rVV10): 2.91 eV, indirect, from the zone-boundary point k = (0.5, 0.5, 0) to Γ. The least direct gap is 3.08 eV, at Γ. Here k is in the reciprocal axes of the conventional cell."]}, "run_times": {"this_calculation": ["VASP, rVV10 single point (5 atoms, 75 k-points, spin-polarised, light settings): 19 s on 16 vCPUs (Intel Xeon).", "The learned potential PET-OMat, finite-difference Hessian to precondition DFT's relaxation, 2 runs (5 atoms): 7 to 10 s each on 4 vCPUs (AMD EPYC).", "VASP, rVV10 relaxation, 2 runs (5 atoms): 50 s (75 k-points, 4 steps) and 68 s (7×7×7 k-mesh, 3 steps) on 16 vCPUs (Intel Xeon).", "VASP, rVV10 single point with band energies (5 atoms, 128 k-points, bands at 98 k-points): 39 s on 16 vCPUs (Intel Xeon).", "Together these used 48 vCPU-minutes."]}}